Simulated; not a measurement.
{"material": "amorphous B₅₅H₂₉C₈Si₈ at 1.583 g/cm³", "family": "covalent amorphous films", "design": {"base": "B", "second": "C", "second_percent": 8, "third": "H", "third_percent": 29, "fourth": "Si", "fourth_percent": 8, "packing": 73}, "nominal_atomic_percent": {"B": 55.0, "C": 8.0, "H": 29.0, "Si": 8.0}, "method": "One cell of this glass, which learned potentials quenched from the melt and DFT then relaxed. One cell's values scatter about the glass's. Springs hindered gas molecules from forming while it was hot, and where there is Si they also hinder any O from bonding to C or H. The density is an input. So fast a quench leaves far more dangling bonds than a real film has, and the composition may really crystallise or unmix. VASP then calculated the cells in r²SCAN+rVV10 at one k-point, without spin. A cell counts as relaxed if no force is over 0.15 eV/Å. A learned potential proposes how the ions follow a strain or a field, and directions in which it slides are pinned. That can leave one cell's modulus a fifth too high. The moduli are Voigt's averages, an upper bound. Neighbours are counted within 0.4 Å of the sum of their covalent radii but not across four-membered rings, and their means are over the atoms other than hydrogen. The mean bond length averages each kind of bond's median, and leaves out bonds to hydrogen. The formation energy is from the elements' crystals and molecules, whose runs had their own cutoff and k-meshes, with no correction. The electrons' responses are plain r²SCAN's. The spectrum is of independent electrons on a finer mesh, with the empty bands raised by HSE06's shift. The index is at 633 nm, from ε∞ in a finite field, with that spectrum's dispersion. A defect's absorption can pull a cell's index below √ε∞.", "check_against_measurements": {"summary": "Against measurements on deposited films, at their measured densities, this method's mean error, and its root-mean-square error in a change, were: Young's modulus 15% high and 31% (9 cases, and 4 with no value); index 31% high and 76% (10 cases, and 7 with no value); dielectric constant κ 4% low and 23% (13 cases, and 1 with no value). Over amorphous materials of all sorts, they were 1% high and 2% for 50 bond lengths, and 1% high and 13% for 53 coordination numbers. The index did no better than predicting no change. No formation energy or thermal conductivity was compared.", "properties": {"Young's modulus": {"bar": "missed, with an error in a change of 31%, against a bar of 22% and 143% for predicting no change", "least_change_taken_as_resolved": "37%"}, "dielectric constant κ": {"bar": "missed, with an error in a change of 23%, against a bar of 15% and 40% for predicting no change", "least_change_taken_as_resolved": "27%"}, "mean bond length": {"bar": "missed, with an error in a change of 2.7% among films, against a bar of 2% and 22% for predicting no change", "least_change_taken_as_resolved": "4%"}, "mean coordination number": {"bar": "missed, with an error in a change of 13% (15% among films), against a bar of 10% and 69% for predicting no change", "least_change_taken_as_resolved": "17%"}}, "failed": {"refractive index": "an error in a change of 76%, against a bar of 3.5% and 18% for predicting no change"}}, "caution": "Some of these results are doubtful; see the notes after them.", "atoms_in_the_cell": {"B": 68, "C": 10, "H": 36, "Si": 10}, "density_g_per_cm3": 1.583, "youngs_modulus_gpa": 74.078, "mean_coordination": 5.318, "mean_bond_length_angstrom": 1.808, "formation_energy_ev_per_atom": 0.073, "pressure_gpa": 0.31, "bulk_modulus_gpa": 43.322, "shear_modulus_gpa": 30.485, "hse06_gap_between_levels_at_gamma_ev": 1.225, "failures": ["It gave no response to a field. Its ε∞ was very uneven or far too large, as a level in the gap can make it, and is left out."], "structure_from_the_learned_potential": {"cubic_cell_side_angstrom": 10.714, "positions_angstrom": {"B": [[8.997, 1.775, 9.238], [8.624, 1.245, 7.527], [7.465, 3.288, 4.117], [9.68, 3.813, 6.6], [5.995, 9.21, 5.202], [6.959, 7.725, 8.798], [8.921, 7.909, 4.791], [3.685, 3.747, 8.264], [2.381, 1.648, 6.012], [9.192, 9.463, 5.745], [3.313, 4.394, 6.732], [6.206, 10.566, 4.333], [3.587, 0.463, 6.45], [4.177, 6.1, 3.219], [4.68, 6.482, 4.933], [7.571, 6.959, 4.357], [2.516, 1.081, 7.614], [8.07, 10.702, 6.49], [5.383, 6.808, 2.118], [6.579, 7.646, 3.111], [3.245, 8.674, 1.658], [9.226, 9.452, 3.911], [5.391, 5.037, 2.5], [6.369, 5.819, 5.22], [5.15, 1.038, 6.701], [5.875, 0.071, 2.541], [4.569, 10.408, 3.606], [4.362, 3.733, 5.436], [8.192, 2.742, 6.628], [2.701, 3.27, 5.578], [4.796, 8.209, 0.93], [8.299, 4.133, 7.687], [9.884, 2.044, 6.458], [7.711, 2.565, 8.355], [8.812, 0.35, 4.903], [3.888, 1.234, 3.781], [9.998, 7.921, 3.375], [3.818, 8.87, 3.399], [3.209, 2.183, 8.683], [7.865, 5.271, 4.343], [5.013, 3.975, 7.082], [6.024, 7.587, 4.849], [10.41, 6.933, 4.843], [1.209, 9.394, 4.855], [0.326, 3.022, 7.521], [9.908, 7.895, 6.293], [10.011, 4.32, 8.259], [0.906, 7.881, 3.968], [4.81, 9.441, 2.145], [10.268, 1.465, 8.073], [4.152, 0.766, 8.125], [6.518, 4.651, 3.703], [10.521, 10.454, 4.847], [4.932, 4.864, 4.288], [5.056, 2.361, 7.984], [2.091, 2.964, 7.317], [6.293, 10.659, 6.109], [4.901, 7.61, 3.61], [3.656, 7.029, 1.197], [0.221, 9.444, 3.389], [8.821, 3.567, 9.317], [7.051, 6.004, 2.589], [4.062, 1.911, 5.308], [0.181, 9.41, 6.309], [7.271, 0.966, 5.172], [0.882, 7.893, 5.732], [5.586, 2.634, 6.069], [10.427, 2.834, 9.179]], "C": [[6.346, 6.654, 8.15], [0.426, 9.392, 9.578], [10.092, 1.281, 5.013], [1.352, 4.159, 1.652], [7.092, 2.512, 5.442], [6.271, 2.532, 8.907], [8.409, 2.726, 2.939], [4.352, 10.607, 9.481], [7.117, 8.964, 9.591], [6.054, 2.86, 10.312]], "H": [[2.896, 2.111, 9.826], [6.86, 2.495, 0.234], [1.19, 8.613, 9.558], [8.145, 1.717, 2.623], [7.514, 9.816, 9.034], [10.494, 5.381, 8.517], [3.225, 6.221, 0.442], [3.358, 1.768, 2.869], [0.49, 2.821, 10.077], [9.661, 7.41, 2.356], [1.51, 1.293, 5.302], [7.122, 9.795, 6.723], [1.874, 7.301, 6.366], [1.899, 4.295, 2.585], [1.958, 3.607, 4.705], [6.096, 3.959, 10.392], [0.594, 9.986, 2.405], [8.772, 1.083, 10.186], [10.169, 8.894, 9.65], [8.447, 4.116, 10.306], [8.431, 3.415, 2.095], [5.143, 4.236, 1.667], [1.94, 0.166, 8.237], [9.544, 7.375, 7.3], [3.345, 10.412, 9.874], [3.706, 4.448, 9.233], [2.425, 9.348, 1.122], [4.782, 0.569, 10.231], [7.626, 8.818, 10.547], [0.752, 3.245, 1.705], [7.84, 5.839, 1.711], [0.682, 5.003, 1.472], [6.024, 1.094, 1.957], [5.074, 2.563, 10.682], [0.559, 10.011, 10.466], [2.05, 4.055, 0.822]], "Si": [[0.401, 10.432, 8.018], [9.79, 4.944, 4.912], [7.353, 9.469, 3.091], [2.574, 7.335, 3.05], [5.198, 8.994, 9.839], [3.076, 9.992, 4.939], [6.669, 5.174, 7.144], [4.697, 7.357, 8.224], [9.968, 2.781, 3.908], [3.42, 6.375, 6.504]]}}, "structure_relaxed_by_dft": {"cubic_cell_side_angstrom": 10.714, "positions_angstrom": {"B": [[8.992, 1.727, 9.221], [8.604, 1.219, 7.506], [7.393, 3.233, 4.026], [9.633, 3.818, 6.594], [6.321, 9.214, 5.353], [7.01, 7.755, 8.819], [8.982, 7.898, 4.807], [3.59, 3.674, 8.27], [2.366, 1.628, 6.057], [9.16, 9.44, 5.757], [3.288, 4.395, 6.724], [6.211, 10.608, 4.373], [3.588, 0.416, 6.488], [4.213, 6.197, 3.309], [4.809, 6.552, 4.984], [7.656, 6.952, 4.428], [2.499, 0.942, 7.641], [8.012, 10.669, 6.452], [5.453, 6.866, 2.181], [6.662, 7.657, 3.161], [3.284, 8.669, 1.651], [9.265, 9.446, 3.913], [5.327, 5.06, 2.55], [6.415, 5.842, 5.255], [5.123, 1.118, 6.697], [5.931, 0.076, 2.566], [4.519, 10.5, 3.51], [4.335, 3.788, 5.448], [8.176, 2.724, 6.62], [2.677, 3.231, 5.585], [4.837, 8.25, 0.96], [8.266, 4.101, 7.709], [9.837, 2.04, 6.436], [7.688, 2.526, 8.357], [8.805, 0.322, 4.916], [3.982, 1.352, 3.77], [10.037, 7.921, 3.376], [3.865, 8.937, 3.44], [3.063, 2.148, 8.692], [7.856, 5.3, 4.269], [4.954, 4.028, 7.102], [6.157, 7.639, 4.891], [10.469, 6.93, 4.833], [1.217, 9.45, 4.843], [0.295, 3.024, 7.505], [9.964, 7.906, 6.288], [9.983, 4.291, 8.27], [0.948, 7.921, 3.962], [4.848, 9.437, 2.188], [10.271, 1.448, 8.046], [4.133, 0.74, 8.142], [6.534, 4.576, 3.64], [10.508, 10.478, 4.831], [4.929, 4.935, 4.326], [5.012, 2.393, 7.97], [2.045, 2.99, 7.306], [6.252, 10.694, 6.164], [5.003, 7.694, 3.673], [3.73, 7.029, 1.259], [0.234, 9.467, 3.37], [8.809, 3.505, 9.337], [7.011, 5.96, 2.548], [4.039, 1.963, 5.317], [0.18, 9.443, 6.297], [7.225, 1.002, 5.158], [0.939, 7.937, 5.727], [5.574, 2.674, 6.055], [10.419, 2.807, 9.17]], "C": [[6.377, 6.666, 8.196], [0.396, 9.356, 9.55], [10.038, 1.302, 4.969], [1.486, 4.069, 1.587], [7.086, 2.541, 5.425], [6.227, 2.542, 8.906], [8.384, 2.691, 2.826], [4.406, 10.637, 9.516], [7.167, 9.012, 9.588], [5.999, 2.864, 10.321]], "H": [[2.749, 2.057, 9.839], [6.771, 2.46, 0.269], [1.102, 8.52, 9.516], [8.135, 1.671, 2.524], [7.465, 9.896, 9.013], [10.449, 5.355, 8.555], [3.315, 6.165, 0.562], [3.662, 1.994, 2.81], [0.483, 2.811, 10.067], [9.675, 7.42, 2.359], [1.492, 1.254, 5.359], [5.803, 9.514, 6.537], [1.912, 7.401, 6.371], [2.041, 4.284, 2.501], [1.937, 3.567, 4.708], [6.136, 3.958, 10.392], [0.587, 10.009, 2.373], [8.781, 1.009, 10.158], [10.103, 8.926, 9.618], [8.452, 4.028, 10.346], [8.369, 3.37, 1.971], [4.943, 4.292, 1.73], [2.04, 10.608, 8.157], [9.62, 7.383, 7.303], [3.406, 10.455, 9.945], [3.603, 4.404, 9.221], [2.447, 9.339, 1.138], [4.855, 0.618, 10.24], [7.694, 8.954, 10.544], [1.002, 3.092, 1.672], [7.785, 5.807, 1.652], [0.719, 4.828, 1.411], [6.084, 1.123, 2.024], [4.989, 2.653, 10.681], [0.57, 9.947, 10.453], [2.168, 4.038, 0.736]], "Si": [[0.434, 10.427, 8.016], [9.773, 4.945, 4.895], [7.412, 9.507, 3.088], [2.617, 7.386, 3.07], [5.238, 9.02, 9.878], [3.075, 10.057, 4.916], [6.651, 5.175, 7.17], [4.744, 7.394, 8.28], [9.884, 2.795, 3.861], [3.551, 6.331, 6.54]]}}, "notes_on_the_results": {"known_limit": "A later test found that the cells of amorphous B₅₅H₂₉C₈Si₈ at 1.583 g/cm³ (a packing of 73) have partly unmixed. On average, H is 51% of the atoms in a cell's richer half and 11% in the other, where a random mix would give about 36% and 22%. The means over the cells may therefore depend on their size, and needn't be a uniform film's. "}, "run_times": ["melt and quenches on learned NEPs in LAMMPS, and an anneal on PET-MAD-S 1.6, 6 runs (124 to 128 atoms): 5,972 to 10,881 s each on 4 vCPUs (AMD EPYC).", "r²SCAN+rVV10 relaxation in VASP, 6 runs (124 to 128 atoms): 672 to 1,252 s each on 16 vCPUs (AMD EPYC).", "r²SCAN response to a field in VASP, 4 runs (124 to 128 atoms): 1,048 to 1,796 s each on 16 vCPUs (AMD EPYC).", "r²SCAN+rVV10 force constants in VASP, 4 runs (124 to 128 atoms): 507 to 920 s each on 16 vCPUs (AMD EPYC, Intel Xeon).", "r²SCAN+rVV10 elastic constants in VASP, 5 runs (124 to 128 atoms): 1,215 to 2,765 s each on 16 vCPUs (AMD EPYC).", "HSE06 levels in VASP, 4 runs (124 to 128 atoms): 79 to 291 s each on 16 vCPUs (AMD EPYC, Intel Xeon).", "r²SCAN optical spectrum in VASP, 4 runs (124 to 128 atoms): 340 to 555 s each on 16 vCPUs (AMD EPYC).", "r²SCAN+rVV10 elastic constants in VASP, with no result: 505 s on 16 vCPUs (AMD EPYC)."]}